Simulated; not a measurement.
{"material": "amorphous Si₀.₈Ga₀.₂O₁.₉ on 4H-SiC", "family": "amorphous insulators on GaN and silicon carbide", "design": {"channel": "4H-SiC", "host": "Si", "guest": "Ga", "share": 0.2, "nitrogen": 0}, "what": "one cell of amorphous Si₀.₈Ga₀.₂O₁.₉", "formula": "Ga8O76Si32", "method": "Quenched from the melt with the learned potential PET-MAD, which also gave the vibrations, and relaxed with its cell in r²SCAN (our DFT code). The gap with vibrations is from one snapshot, so its difference from the gap at rest is noisy. A gap is at Γ. It passes over one filled level for every 20 anions, and up to as many empty ones that are spread over fewer than ten atoms. The optical permittivity is from r²SCAN in VASP.", "check_against_measurements": {"summary": "Barriers for holes were compared with 18 photoemission values from three groups, mostly of simple oxides on GaN. A change of insulator within one group's values was 0.63 eV off, against 1.03 eV for predicting no change, but among the metal oxides alone it was hardly better than predicting no change. Barriers for electrons failed the same check (1.6 eV off, no better than no change), and oxynitrides, the interface's own dipole and the other properties are unchecked.", "properties": {"barrier for holes": {"bar": "missed, with an error in a change of 0.63 eV, where 0.5 was allowed and predicting no change gives 1.03", "least_change_taken_as_resolved": "0.65 eV"}}, "failed": {"barrier for electrons": "an error in a change of 1.63 eV, against a bar of 0.50 and 1.60 for predicting no change"}}, "known_limit": "Against 12 measured cases on GaN and SiC, ten of this method's conduction edges were within about 0.8 eV, as often high as low. MgO's was about 3 eV too low, and that of an oxide of Al and Ti 1.5 eV too high. So a change in the barrier for electrons between insulators was no better than predicting none.", "caveats": ["By our own rule, a cell is partly crystallised if its cations' strongest Bragg peak is over half a perfect crystal's. Glassy ones have 0.15 to 0.4 of it, and some lie between.", "The hybrid's gaps of these glasses can miss those of real films by about 2 eV either way. Silica's is 9.9 eV against a measured 8.9 (Afanas'ev and Stesmans, 2000), and MgO's barriers on GaN are 2.3 eV for holes and 0.1 for electrons, against a measured 1.2 and 2.8 (Supardan and colleagues, 2019)."], "quench_ps": 13.8, "partly_crystallised": false, "density_g_cm3": 2.584, "optical_permittivity_zz": 2.218, "gap_ev": {"r2scan": 4.458, "hse06": 5.68, "dielectric_dependent_pbe0": 8.612, "dielectric_dependent_pbe0_with_vibrations": 8.118}, "cations": {"Ga": {"anions_around": 4.125, "median_bond_angstrom": 1.822}, "Si": {"anions_around": 4.0, "median_bond_angstrom": 1.623}}, "largest_force_left_ev_angstrom": 0.057, "structure_from_learned_potential": {"lattice_angstrom": [[11.957, 0.0, 0.0], [0.0, 11.957, 0.0], [0.0, 0.0, 11.957]], "sites_fractional": [["O", 0.7076, 0.1123, 0.677], ["Si", 0.8307, 0.3018, 0.822], ["O", 0.3574, 0.0051, 0.5994], ["Si", 0.0558, 0.2303, 0.8915], ["Si", 0.2675, 0.8007, 0.2477], ["O", 0.3089, 0.4569, 0.008], ["O", 0.566, 0.5891, 0.6558], ["Si", 0.5076, 0.3291, 0.3484], ["Ga", 0.339, 0.8715, 0.9712], ["O", 0.1336, 0.3368, 0.9288], ["O", 0.9318, 0.0882, 0.6223], ["O", 0.9393, 0.6161, 0.0998], ["O", 0.2295, 0.5957, 0.3979], ["O", 0.3196, 0.7078, 0.9603], ["Si", 0.2627, 0.3361, 0.9639], ["O", 0.8349, 0.5208, 0.2754], ["O", 0.8043, 0.8862, 0.7951], ["Si", 0.7122, 0.1969, 0.3702], ["O", 0.1064, 0.1267, 0.9606], ["O", 0.2279, 0.9493, 0.9066], ["O", 0.245, 0.4729, 0.2083], ["Si", 0.274, 0.2919, 0.4031], ["O", 0.6886, 0.7617, 0.5715], ["Si", 0.5691, 0.5864, 0.1476], ["O", 0.1518, 0.0997, 0.1911], ["O", 0.8334, 0.4366, 0.8166], ["Si", 0.6834, 0.6292, 0.5989], ["Ga", 0.3548, 0.8629, 0.6418], ["O", 0.0684, 0.2177, 0.7585], ["Si", 0.173, 0.5021, 0.3193], ["O", 0.363, 0.7822, 0.3456], ["Ga", 0.732, 0.4227, 0.237], ["Si", 0.3973, 0.7261, 0.4607], ["O", 0.7685, 0.6499, 0.9571], ["O", 0.2005, 0.4681, 0.6156], ["Si", 0.6478, 0.1404, 0.7974], ["O", 0.2858, 0.2592, 0.077], ["O", 0.3954, 0.3541, 0.4211], ["O", 0.4757, 0.8146, 0.5402], ["O", 0.1702, 0.8765, 0.2948], ["Si", 0.2846, 0.119, 0.5977], ["O", 0.7068, 0.0773, 0.3084], ["Si", 0.8166, 0.1629, 0.6136], ["O", 0.6488, 0.4804, 0.1251], ["Si", 0.2674, 0.1598, 0.1771], ["O", 0.3432, 0.2191, 0.6702], ["Si", 0.8711, 0.7082, 0.0261], ["Si", 0.9361, 0.599, 0.2374], ["O", 0.0006, 0.8101, 0.7286], ["O", 0.3792, 0.5861, 0.7778], ["O", 0.8249, 0.8034, 0.1106], ["O", 0.5819, 0.2305, 0.4014], ["Si", 0.5858, 0.5741, 0.3871], ["Si", 0.4432, 0.9659, 0.1465], ["O", 0.3439, 0.8676, 0.152], ["O", 0.9251, 0.259, 0.9103], ["O", 0.0569, 0.253, 0.5469], ["O", 0.7157, 0.2404, 0.8603], ["O", 0.7614, 0.2851, 0.2821], ["Si", 0.9327, 0.8619, 0.8322], ["O", 0.4376, 0.5471, 0.1489], ["O", 0.1599, 0.076, 0.6319], ["O", 0.1727, 0.3852, 0.3986], ["O", 0.9434, 0.7711, 0.9318], ["O", 0.6203, 0.791, 0.8662], ["O", 0.6016, 0.915, 0.686], ["O", 0.0489, 0.5372, 0.2817], ["O", 0.5992, 0.6406, 0.2706], ["O", 0.2276, 0.6926, 0.1787], ["Si", 0.5033, 0.5317, 0.7618], ["Si", 0.0579, 0.6889, 0.7191], ["Si", 0.4245, 0.2754, 0.7628], ["O", 0.588, 0.4418, 0.3536], ["O", 0.4827, 0.3163, 0.2167], ["O", 0.7847, 0.5969, 0.6778], ["O", 0.5429, 0.9477, 0.2368], ["O", 0.3461, 0.2893, 0.8714], ["O", 0.302, 0.7272, 0.5603], ["Ga", 0.1981, 0.6027, 0.5461], ["Si", 0.6384, 0.6736, 0.9333], ["Si", 0.6511, 0.9562, 0.3218], ["Si", 0.8603, 0.836, 0.2392], ["O", 0.47, 0.6144, 0.4449], ["O", 0.9402, 0.4561, 0.6135], ["O", 0.0726, 0.6713, 0.5881], ["O", 0.0824, 0.9204, 0.0632], ["O", 0.3637, 0.8098, 0.7826], ["O", 0.7397, 0.8587, 0.299], ["O", 0.9204, 0.7238, 0.2899], ["O", 0.9367, 0.9448, 0.2532], ["O", 0.2818, 0.2494, 0.2766], ["O", 0.6875, 0.5778, 0.4742], ["O", 0.5796, 0.5682, 0.8686], ["Si", 0.8868, 0.5174, 0.7198], ["Ga", 0.0743, 0.3955, 0.5865], ["Ga", 0.0796, 0.9641, 0.2079], ["Si", 0.6042, 0.8648, 0.5611], ["O", 0.3785, 0.0825, 0.1712], ["O", 0.6478, 0.0222, 0.8648], ["O", 0.5218, 0.1845, 0.7826], ["O", 0.8481, 0.2692, 0.6913], ["O", 0.1796, 0.683, 0.7841], ["O", 0.5765, 0.6838, 0.0541], ["O", 0.483, 0.3983, 0.7407], ["Si", 0.1057, 0.9892, 0.9523], ["Ga", 0.3667, 0.3926, 0.1596], ["O", 0.4658, 0.9468, 0.0138], ["O", 0.9806, 0.5947, 0.7792], ["Ga", 0.3011, 0.5993, 0.0872], ["Si", 0.3073, 0.6907, 0.8222], ["Si", 0.0501, 0.1555, 0.6389], ["Si", 0.6703, 0.9021, 0.8054], ["O", 0.7834, 0.1899, 0.486], ["O", 0.2691, 0.1807, 0.4775], ["O", 0.0003, 0.9735, 0.8656], ["O", 0.6199, 0.9455, 0.4557]]}, "structure_after_r2scan": {"lattice_angstrom": [[11.974, 0.008, -0.448], [0.008, 11.915, 0.333], [-0.448, 0.333, 12.062]], "sites_fractional": [["O", 0.6955, 0.1213, 0.6825], ["Si", 0.8342, 0.2949, 0.8252], ["O", 0.3479, 0.002, 0.6242], ["Si", 0.0691, 0.2356, 0.8734], ["Si", 0.2648, 0.8058, 0.2302], ["O", 0.2987, 0.4731, 0.01], ["O", 0.564, 0.5865, 0.6647], ["Si", 0.5091, 0.3263, 0.3489], ["Ga", 0.3527, 0.8789, 0.9279], ["O", 0.1388, 0.3451, 0.9129], ["O", 0.9224, 0.0913, 0.6415], ["O", 0.9431, 0.618, 0.1118], ["O", 0.2434, 0.5811, 0.4186], ["O", 0.3304, 0.7125, 0.9518], ["Si", 0.2646, 0.3488, 0.9668], ["O", 0.8454, 0.5249, 0.2891], ["O", 0.804, 0.8807, 0.789], ["Si", 0.7133, 0.1938, 0.3706], ["O", 0.134, 0.1263, 0.9263], ["O", 0.2219, 0.9372, 0.8754], ["O", 0.2527, 0.484, 0.2199], ["Si", 0.2829, 0.2777, 0.4058], ["O", 0.6833, 0.7599, 0.5765], ["Si", 0.5688, 0.5986, 0.1533], ["O", 0.1399, 0.1186, 0.1713], ["O", 0.8423, 0.4297, 0.8282], ["Si", 0.6776, 0.6279, 0.6082], ["Ga", 0.3658, 0.853, 0.625], ["O", 0.067, 0.2461, 0.7375], ["Si", 0.1824, 0.495, 0.3262], ["O", 0.3456, 0.7606, 0.3391], ["Ga", 0.7367, 0.4317, 0.2511], ["Si", 0.3514, 0.6731, 0.4417], ["O", 0.7705, 0.6482, 0.9612], ["O", 0.1883, 0.453, 0.6215], ["Si", 0.6478, 0.1374, 0.8048], ["O", 0.2779, 0.2789, 0.0891], ["O", 0.4033, 0.343, 0.423], ["O", 0.4709, 0.8195, 0.5335], ["O", 0.1778, 0.8881, 0.2756], ["Si", 0.2782, 0.1166, 0.6206], ["O", 0.7168, 0.078, 0.3094], ["Si", 0.8058, 0.1657, 0.6234], ["O", 0.6464, 0.4917, 0.1382], ["Si", 0.2639, 0.163, 0.1747], ["O", 0.3312, 0.2137, 0.7004], ["Si", 0.874, 0.7096, 0.0286], ["Si", 0.9427, 0.6052, 0.2483], ["O", 0.9986, 0.8086, 0.7317], ["O", 0.3791, 0.5829, 0.7775], ["O", 0.8255, 0.8052, 0.1024], ["O", 0.5828, 0.2194, 0.3936], ["Si", 0.5795, 0.5694, 0.3939], ["Si", 0.4384, 0.9682, 0.1332], ["O", 0.3564, 0.8611, 0.1503], ["O", 0.9405, 0.2413, 0.9016], ["O", 0.0336, 0.2538, 0.5339], ["O", 0.7253, 0.2304, 0.8682], ["O", 0.7617, 0.2894, 0.2897], ["Si", 0.9339, 0.8595, 0.8301], ["O", 0.4359, 0.5634, 0.1462], ["O", 0.1501, 0.08, 0.6446], ["O", 0.1842, 0.3726, 0.393], ["O", 0.9476, 0.7694, 0.9359], ["O", 0.6187, 0.7871, 0.8568], ["O", 0.6056, 0.9203, 0.6731], ["O", 0.0602, 0.5468, 0.2996], ["O", 0.5947, 0.6437, 0.2793], ["O", 0.2151, 0.7019, 0.1604], ["Si", 0.5035, 0.5292, 0.7687], ["Si", 0.0557, 0.6889, 0.7206], ["Si", 0.422, 0.2752, 0.783], ["O", 0.59, 0.4385, 0.3605], ["O", 0.4761, 0.3249, 0.2177], ["O", 0.7837, 0.597, 0.6908], ["O", 0.5477, 0.9605, 0.2215], ["O", 0.357, 0.3002, 0.8927], ["O", 0.3019, 0.7084, 0.5606], ["Ga", 0.1868, 0.5946, 0.5679], ["Si", 0.639, 0.6728, 0.9363], ["Si", 0.6566, 0.9573, 0.3125], ["Si", 0.8634, 0.8426, 0.2288], ["O", 0.4619, 0.5959, 0.4442], ["O", 0.9348, 0.4592, 0.6276], ["O", 0.065, 0.6733, 0.5904], ["O", 0.1066, 0.9301, 0.0508], ["O", 0.3698, 0.8077, 0.7757], ["O", 0.7466, 0.8646, 0.2853], ["O", 0.9273, 0.7312, 0.2902], ["O", 0.9402, 0.9518, 0.2282], ["O", 0.2929, 0.2169, 0.2924], ["O", 0.6795, 0.5732, 0.4889], ["O", 0.5781, 0.5647, 0.8796], ["Si", 0.8883, 0.516, 0.7317], ["Ga", 0.0579, 0.3809, 0.6079], ["Ga", 0.08, 0.9772, 0.1869], ["Si", 0.5975, 0.8637, 0.5528], ["O", 0.3651, 0.0802, 0.1498], ["O", 0.652, 0.0111, 0.8623], ["O", 0.5218, 0.1843, 0.8032], ["O", 0.8364, 0.2749, 0.6933], ["O", 0.1843, 0.6789, 0.7791], ["O", 0.5827, 0.6923, 0.053], ["O", 0.4807, 0.3964, 0.75], ["Si", 0.1164, 0.9889, 0.9316], ["Ga", 0.3658, 0.4128, 0.1587], ["O", 0.4598, 0.956, 0.0021], ["O", 0.9874, 0.5922, 0.7868], ["Ga", 0.2989, 0.6204, 0.0787], ["Si", 0.3136, 0.6883, 0.8181], ["Si", 0.0401, 0.1585, 0.6334], ["Si", 0.6715, 0.8985, 0.7958], ["O", 0.7791, 0.1871, 0.4927], ["O", 0.2689, 0.1815, 0.4995], ["O", 0.9976, 0.975, 0.8574], ["O", 0.6241, 0.9358, 0.4412]]}, "run_times": ["r²SCAN and HSE06 on the channel's crystal in our DFT code (8 atoms): 8 s on 16 vCPUs (Intel Xeon).", "melt, quench and vibrations of the glass with PET-MAD, 6 runs (116 atoms): 928 to 2,333 s each on 4 vCPUs (AMD EPYC, Intel Xeon).", "r²SCAN relaxation of the glass in our DFT code, 6 runs (116 atoms): 116 to 770 s each on 16 vCPUs (AMD EPYC, Intel Xeon).", "levels of the glass in our DFT code, once with HSE06 and twice with dielectric-dependent PBE0, 6 runs (116 atoms): 387 to 1,150 s each on 16 vCPUs (AMD EPYC, Intel Xeon).", "melt and quench of the insulator on the channel with PET-MAD, 10 runs (296 atoms): 733 to 2,081 s each on 16 vCPUs (AMD EPYC, Intel Xeon).", "r²SCAN relaxation of the stack in our DFT code, 10 runs (392 atoms): 234 to 680 s each on 16 vCPUs (Intel Xeon)."]}